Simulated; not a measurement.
{"formula": "Sr4SeS3", "space_group": "P4/mmm", "property": "phonon spectrum", "method": {"name": "harmonic phonons by finite displacements in r²SCAN+rVV10", "program": "The DFT code for the forces and phonopy 4.13 for the interpolation, with our own scripts for the force constants and sums", "known_error": "In our tests of r²SCAN on insulators without moments, the highest optical frequency at Γ, without any longitudinal shift, was typically 1.3% from the measured one (91 crystals) and the entropy at 298 K 1.2% (62), with nine in ten within about 6 and 4%, but one soft polar mode was 30% too low."}, "notes": ["The force constants are from frozen waves at 8 distinct wavevectors, on a superlattice that is at least 12 Å across.", "The LO–TO splitting is from Born charges and ε∞ found by perturbation theory with r²SCAN.", "The optical frequencies at Γ are without the shift of the longitudinal modes.", "The sums over the modes are given whether or not the crystal survives to each temperature, and leave out anharmonicity and thermal expansion.", "An instability between the calculated wavevectors could be missed, as could a weak one to a uniform strain.", "The Debye temperature is that of a Debye spectrum with the same mean frequency, and can lie far from the usual one, which rests on the sound waves.", "The dispersion's lines are in the reciprocal axes of the conventional cell, and run from Γ up to the wave that doubles the primitive cell. A point with * is interpolated, which is least sure for the lowest branches, and can make a real mode imaginary. At ζ = 0 the longitudinal modes have their shift for that direction.", "The remaining notes are on the crystal's structure and ground state.", "The gap in r²SCAN+rVV10 is typically 20 to 30% too narrow, by our tests."], "values": {"has_imaginary_modes": false, "highest_frequency_cm-1": 287, "optical_frequencies_at_gamma_cm-1": [57, 57, 63, 63, 84, 84, 121, 122, 133, 161, 170, 170, 180, 180, 185, 185, 189, 189, 199, 244, 247], "highest_longitudinal_frequency_at_gamma_cm-1": 287, "frequencies_at_zone_boundary_cm-1": {"Z": [33, 33, 35, 35, 71, 73, 73, 75, 81, 81, 133, 145, 168, 170, 170, 180, 180, 185, 185, 189, 189, 229, 254, 285], "M": [78, 80, 80, 84, 104, 104, 113, 113, 121, 128, 128, 135, 147, 179, 179, 191, 193, 193, 203, 204, 204, 212, 212, 219], "A": [85, 85, 96, 96, 97, 98, 108, 112, 118, 118, 127, 127, 154, 179, 179, 193, 193, 197, 200, 204, 204, 212, 212, 221], "X": [87, 90, 99, 100, 100, 102, 113, 123, 136, 143, 145, 154, 158, 174, 181, 182, 182, 184, 198, 199, 205, 240, 241, 243], "R": [91, 94, 99, 99, 100, 102, 109, 123, 136, 140, 152, 159, 164, 168, 172, 181, 182, 182, 187, 204, 209, 235, 243, 250]}, "dispersion_cm-1": {"(ζ, 0, 0)": {"ζ = 0": [0, 0, 0, 57, 58, 63, 63, 84, 84, 121, 122, 133, 161, 170, 173, 180, 185, 185, 188, 189, 199, 244, 247, 271], "ζ = 1/8*": [25, 33, 48, 66, 69, 73, 75, 88, 97, 120, 124, 135, 155, 167, 173, 179, 185, 188, 189, 191, 203, 245, 246, 269], "ζ = 1/4*": [48, 63, 82, 84, 90, 91, 97, 98, 114, 124, 139, 143, 150, 160, 174, 178, 184, 188, 192, 197, 207, 239, 247, 263], "ζ = 3/8*": [70, 87, 95, 96, 101, 105, 109, 110, 125, 146, 147, 148, 156, 163, 178, 178, 183, 185, 196, 200, 207, 235, 245, 252], "ζ = 1/2": [87, 90, 99, 100, 100, 102, 113, 123, 136, 143, 145, 154, 158, 174, 181, 182, 182, 184, 198, 199, 205, 240, 241, 243]}, "(ζ, ζ, 0)": {"ζ = 0": [0, 0, 0, 57, 58, 63, 63, 84, 84, 121, 122, 133, 161, 170, 173, 180, 185, 185, 188, 189, 199, 244, 247, 271], "ζ = 1/8*": [33, 34, 68, 73, 74, 82, 86, 94, 105, 118, 127, 136, 152, 168, 172, 182, 189, 189, 190, 193, 204, 241, 246, 263], "ζ = 1/4": [59, 60, 86, 94, 97, 108, 110, 111, 122, 134, 142, 147, 150, 159, 175, 188, 191, 193, 196, 202, 204, 224, 239, 243], "ζ = 3/8*": [75, 75, 90, 99, 105, 105, 108, 112, 124, 135, 138, 145, 148, 171, 178, 192, 192, 193, 202, 203, 207, 209, 221, 225], "ζ = 1/2": [78, 80, 80, 84, 104, 104, 113, 113, 121, 128, 128, 135, 147, 179, 179, 191, 193, 193, 203, 204, 204, 212, 212, 219]}, "(0, 0, ζ)": {"ζ = 0": [0, 0, 0, 57, 57, 63, 63, 84, 84, 121, 125, 133, 170, 170, 174, 180, 180, 185, 185, 189, 189, 234, 247, 287], "ζ = 1/8*": [9, 9, 19, 54, 54, 65, 65, 83, 83, 115, 126, 137, 170, 170, 173, 180, 180, 185, 185, 189, 189, 233, 248, 287], "ζ = 1/4*": [18, 18, 38, 48, 48, 69, 69, 83, 83, 103, 129, 142, 170, 170, 171, 180, 180, 185, 185, 189, 189, 231, 251, 286], "ζ = 3/8*": [26, 26, 41, 41, 56, 72, 72, 82, 82, 89, 132, 144, 169, 170, 170, 180, 180, 185, 185, 189, 189, 230, 254, 285], "ζ = 1/2": [33, 33, 35, 35, 71, 73, 73, 75, 81, 81, 133, 145, 168, 170, 170, 180, 180, 185, 185, 189, 189, 229, 254, 285]}}, "density_of_states": {"bin_width_cm-1": 20, "percent_of_modes": [0, 1, 2, 5, 14, 14, 8, 11, 9, 17, 9, 5, 4, 1, 0]}, "mean_frequency_cm-1": 151, "mean_frequency_by_element_cm-1": {"Sr": 121, "Se": 134, "S": 197}, "debye_temperature_of_the_mean_frequency_K": 290, "widest_gap_cm-1": 0, "zero_point_energy_meV_per_atom": 28.1, "vibrational_free_energy_meV_per_atom": {"50 K": 28, "100 K": 24, "200 K": 3, "298 K": -28, "600 K": -168, "1000 K": -413}, "vibrational_entropy_J_per_K_mol_atoms": {"50 K": 3.5, "100 K": 12.1, "200 K": 26.0, "298 K": 35.2, "600 K": 52.2, "1000 K": 64.9}, "isochoric_heat_capacity_J_per_K_mol_atoms": {"50 K": 7.8, "100 K": 16.9, "200 K": 22.4, "298 K": 23.7, "600 K": 24.6, "1000 K": 24.8}, "isochoric_specific_heat_at_298_K_J_per_g_K": 0.361, "mean_on_site_force_constant_N_per_m": {"Sr": 84, "Se": 91, "S": 76}, "rms_displacement_along_one_axis_at_298_K_Å": {"Sr": 0.093, "Se": 0.09, "S": 0.094}, "rms_displacement_along_one_axis_at_0_K_Å": {"Sr": 0.042, "Se": 0.042, "S": 0.054}, "rms_displacement_by_axis_at_298_K_Å": {"Sr": {"c": 0.092, "perpendicular to c": 0.093}, "Se": {"c": 0.093, "perpendicular to c": 0.089}, "S": {"c": 0.093, "perpendicular to c": 0.095}}}, "structure": {"cell": {"a": 4.297, "c": 12.145}, "sites": [["Sr", "1a", 0, 0, 0], ["Sr", "1b", 0, 0, 0.5], ["Sr", "2h", 0.5, 0.5, 0.2545], ["Se", "1c", 0.5, 0.5, 0], ["S", "1d", 0.5, 0.5, 0.5], ["S", "2g", 0, 0, 0.2519]], "relaxed_in": "r²SCAN+rVV10", "starting_structure": "a calculated one from the Open Quantum Materials Database"}, "ground_state": {"method": "r²SCAN+rVV10", "program": "dft", "energy_above_hull_meV_per_atom": 9, "magnetic_order": "none"}, "notes_on_the_results": {"notes": ["The zone's boundary is listed only where a wave doubles the cell. The softest mode there has 60% of its kinetic energy on Sr and 31% on Se, and moves the atoms mostly perpendicular to c.", "The spectrum has no gap wider than 6 cm⁻¹."]}, "run_times": {"this_property": ["r²SCAN+rVV10 single point (8 atoms, 128 k-points): 13 s on 4 vCPUs (AMD EPYC).", "r²SCAN+rVV10 single point, 39 runs: from 9 s (8 atoms, 128 k-points) to 44 s (32 atoms, 32 k-points) on 16 vCPUs (AMD EPYC), summing to 14 min.", "r²SCAN DFPT permittivity and Born charges with their ground state (8 atoms, 100 k-points, further k-points of its own for the field's response): 15 s on 16 vCPUs (AMD EPYC).", "phonopy, phonon spectrum and thermal properties from given force constants (8 atoms): 2 s on 4 vCPUs (AMD EPYC).", "phonopy, phonon density of states from given force constants (8 atoms): 2 s on 4 vCPUs (AMD EPYC).", "phonopy, phonon dispersion from given force constants (8 atoms): 2 s on 4 vCPUs (AMD EPYC).", "Together these used 3.7 vCPU-hours."]}}